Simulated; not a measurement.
{"formula": "PdAuZnAl", "space_group": "P4mm", "property": "Mössbauer parameters", "of": {"nucleus": "197Au"}, "method": {"name": "r²SCAN", "program": "dft", "known_error": "Those of linear gold(I) were 11 to 38% too small, and those of square-planar gold(III) up to 1.9 mm/s off, most of all where the measured one is near zero."}, "notes": ["Spin–orbit coupling is left out, which can move the gradients at and beside Au. In our tests it moved some heavy elements' by next to nothing, and Bi's in Bi₂Se₃ by over half.", "The line was fitted to shifts from −1.47 to +2.45 mm/s, so one outside that range may be further off."], "values": {"sites": {"Au": {"isomer_shift_mm_per_s": null, "quadrupole_splitting_mm_per_s": -0.55, "Vzz_1e21_V_per_m2": -5.19, "asymmetry": 0, "Vzz_axis": "along c (towards a neighbouring Pd)"}}}, "structure": {"cell": {"a": 3.102, "c": 6.198}, "sites": [["Pd", "1a", 0, 0, 0], ["Au", "1a", 0, 0, 0.486], ["Zn", "1b", 0.5, 0.5, 0.7525], ["Al", "1b", 0.5, 0.5, 0.2242]], "relaxed_in": "r²SCAN", "starting_structure": "a calculated one from the Alexandria database"}, "ground_state": {"method": "r²SCAN", "program": "dft", "energy_above_hull_meV_per_atom": 52, "magnetic_order": "none"}, "notes_on_the_results": {"notes": ["The parameters are for atoms at rest. Velocities are for the γ ray of 77.3 keV. The splitting has the sign of eQVzz, for the ground level's tabulated quadrupole moment Q of +547 mb (Stone, IAEA, INDC(NDS)-0833, 2021).", "At Au the isomer shift comes out as +2.61 mm/s.", "By Löwdin's projections in the DFT code, Au's d orbitals hold 9.68 electrons, and dxy + dx²−y² − (dxz + dyz)/2 − dz² is 0.00, with z along the axis of Vzz. These counts move charge from anions to cations, so they compare only between sites with like neighbours, and to about 0.03 electron. A positive imbalance makes Vzz more positive, but uneven p orbitals, which aren't counted, often outweigh it.", "The isomer shift is against a source in Pt, from the density at the nucleus by a straight line that is fitted to the measured shifts of 12 sites. It misses those by nearly a fifth of their range, so the shift isn't given as a value."]}, "run_times": {"this_property": ["r²SCAN single point with electric field gradients (4 atoms, 16,848 k-points): 2.4 min on 4 vCPUs (Intel Xeon).", "r²SCAN single point with electric field gradients on a coarser k-mesh as a check (4 atoms, 6,498 k-points): 51 s on 4 vCPUs (Intel Xeon).", "r²SCAN single point (4 atoms, 3,388 k-points): 28 s on 4 vCPUs (AMD EPYC).", "Together these used 15 vCPU-minutes."]}}